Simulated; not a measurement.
{"formula": "HgCdTe2", "space_group": "Cm", "property": "orbital make-up of the electronic states", "method": {"name": "r²SCAN+rVV10, with Löwdin's projections of the states", "program": "our DFT code", "known_error": "In our tests on 61 crystals, our DFT code and VASP agreed within 0.05 eV on a centre and 1 point on a share nine times in ten, but another choice of orbitals often changes a share by 10 to 60% of itself, and typically moves a centre by 0.1 eV, or by 0.3 for an early metal's d and 0.7 for a metal's p."}, "notes": ["Our DFT code projects the states on free atoms' orbitals, made orthogonal by Löwdin's method, and our own script averages over energy, so counts and shares are approximate.", "A shell's centre is the mean energy of the middle 80% of its filled states, over all its element's atoms, and its marks are the means around their 10% and 90% points. Its count includes its share of the bonds, so a formally empty shell has one too.", "In our tests against measurement (in arXiv:1505.05245 and arXiv:2007.11150), r²SCAN put the d states of Zn and Cd 1.6 to 3.2 eV too high.", "Energies are from the valence-band top, and states are counted down to −17 eV. A shell may have gaps between its marks, so its centre is a mean and needn't be a level. Weight in a distant band can pull a mark far out, and the centre too.", "The shares of the highest filled and the lowest empty state are means over any states that are degenerate with them. Those within 0.3 eV can differ, since a flatter band nearby can outweigh that state.", "These states are calculated without spin–orbit coupling, which would split Hg 5d and Te 5p, and could mix or swap the make-up of the band edges.", "The remaining notes are on the crystal's structure and ground state.", "The ground state's two gaps alone don't show whether spin–orbit coupling has inverted the bands.", "With spin–orbit coupling a gap in r²SCAN+rVV10 is usually too narrow, unless the bands are inverted, so it needn't be nearer the real one than the gap without."], "caution": "Some of these results are doubtful; see the notes after them.", "structure": {"cell": {"a": 15.299, "b": 4.614, "c": 7.979, "beta": 100.05}, "sites": [["Hg", "2a", 0, 0, 0], ["Hg", "2a", 0.25, 0, 0.7497], ["Cd", "2a", 0.5001, 0, 0.4996], ["Cd", "2a", 0.7501, 0, 0.2491], ["Te", "2a", 0.1878, 0, 0.0629], ["Te", "2a", 0.4376, 0, 0.812], ["Te", "2a", 0.6872, 0, 0.5613], ["Te", "2a", 0.9374, 0, 0.3134]], "relaxed_in": "r²SCAN+rVV10", "starting_structure": "a calculated one from the Alexandria database"}, "values": {"filled_shells": {"Hg 5d": {"electrons_per_atom": 10.0, "centre_eV": -6.83, "lower_mark_eV": -7.1, "upper_mark_eV": -6.2}, "Cd 4d": {"electrons_per_atom": 10.0, "centre_eV": -8.53, "lower_mark_eV": -8.7, "upper_mark_eV": -8.3}, "Te 5s": {"electrons_per_atom": 1.9, "centre_eV": -11.11, "lower_mark_eV": -11.5, "upper_mark_eV": -7.2}, "Te 5p": {"electrons_per_atom": 5.0, "centre_eV": -2.23, "lower_mark_eV": -5.3, "upper_mark_eV": -0.8}}, "shares_within_0.3_eV_of_the_valence_band_top_percent": {"Te 5p": 90, "Hg 5d": 5, "Cd 4d": 2, "the rest": 3}, "shares_within_0.3_eV_of_the_conduction_band_bottom_percent": {"Te 5s": 22, "Te 5p": 18, "Hg 5d": 1, "the rest": 59}, "shares_of_the_highest_filled_state_percent": {"Te 5p": 91, "Hg 5d": 5, "Cd 4d": 2, "the rest": 2}, "shares_of_the_lowest_empty_state_percent": {"Te 5s": 27, "Te 5p": 4, "the rest": 69}}, "ground_state": {"method": "r²SCAN+rVV10", "program": "our DFT code", "energy_above_hull_meV_per_atom": 5, "magnetic_order": "none"}, "notes_on_the_results": {"notes": ["At the conduction-band bottom the band is so light that few k-points lie near it, so the shares within 0.3 eV of it may be off by 10 points.", "The rest of the states lies in shells that aren't named, such as most elements' outer s, or in no orbital, as between the atoms. At the conduction-band bottom it is so large that the named shells are a poor description. Most metals' empty p shells aren't projected on, so their neighbours' counts and shares take in part of that weight.", "The remaining notes are on the crystal's structure and ground state.", "In r²SCAN+rVV10, a gap as narrow as this crystal's is often half the real one, or less."]}, "run_times": {"this_property": ["Our DFT code, r²SCAN+rVV10 single point with density of states (8 atoms, 196 k-points, 1,183-point k-mesh for the density of states): 71 s on 16 vCPUs (AMD EPYC)."]}}